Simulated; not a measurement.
{"material": "amorphous GaInO₃ on SiGe₃", "family": "amorphous insulators on silicon, germanium and other cubic channels", "design": {"channel": "SiGe3", "host": "Ga", "guest": "In", "share": 0.5, "nitrogen": 0}, "what": "one periodic stack of amorphous GaInO₃ and SiGe₃(001), with two interfaces", "formula": "Ga29In29Ge64O103Si24", "method": "A stack is periodic, with two abrupt interfaces on SiGe₃(001), and has no native oxide, interlayer, hydrogen or fixed charge. The insulator has just enough extra anions to take the electrons of the faces' cut bonds. The channel is an unstrained, ordered cell of eight atoms, and not a random alloy. The insulator was melted and quenched between the faces by the learned potential PET-MAD, with every mass set to 25 u, under restraints that keep the channel whole, its back bonds free of anions, the anions apart and the film unpolarised. Then r²SCAN relaxed it for up to about eight steps at one k-point, with the channel's inner planes held, and lined up the two sides by the potentials at their atoms. The insulator's edges are medians over 6 cells of the glass alone, which PET-MAD quenched and r²SCAN relaxed. They are from PBE0 with 1/ε∞ of exact exchange, in one snapshot of PET-MAD's zero-point and 300 K vibrations. The channel's edges are HSE06's at r²SCAN's lattice, with the valence edge raised as spin–orbit coupling raises r²SCAN's. The code is our DFT code, but for the channel's lattice and spin–orbit shift and the glass's ε∞, which are VASP's.", "check_against_measurements": {"summary": "This method failed its check, against internal photoemission from one group on 12 channels and photoemission from seven groups on silicon. Between channels, a change in the insulator's conduction edge over the channel's valence edge was 0.68 eV off (root mean square), where 0.5 was allowed and predicting no change gives 0.70. A change of insulator was 0.69 eV off for electrons, against 0.64, and 0.87 for holes, against 0.92. Without silica, both were about twice as far off as predicting no change. Against internal photoemission, the conduction edges of insulators other than silica lay 0.5 eV too low on silicon, on average, and 0.5 eV too high on germanium. Barriers for holes were 0.7 eV too high on average, and Al₂O₃'s and HfO₂'s on silicon 0.9 to 2.3 eV too high. Nine of the alloy channels weren't compared, SiGe among them. The channel's gap, which the barrier for electrons subtracts, is unchecked, as are the density, the permittivity and the bonds.", "properties": {}}, "caveats": ["The potential feels no long-range field, and it sets where the ions near the interface end up, and so the interface's dipole. Melting eight pairs again in r²SCAN moved their mean barriers by up to 0.7 eV, and the standard errors leave that out.", "A stack has a gap if r²SCAN gives it over 0.3 eV at its one k-point. The others are averaged in, and the mean is unsound if they are the majority.", "By our own rule, a cell is partly crystallised if its cations' strongest Bragg peak is over half a perfect crystal's. Glassy ones have 0.15 to 0.4 of it, and some lie between.", "The hybrid's gaps of these glasses can miss those of real films by about 2 eV either way. Silica's is 9.9 eV against a measured 8.9 (Afanas'ev and Stesmans, 2000)."], "this_stack": {"electron_barrier_ev": null, "hole_barrier_ev": null, "r2scan_gap_at_one_k_point_ev": 0.085}, "mean_of_all_stacks": {"electron_barrier_ev": null, "hole_barrier_ev": null, "percent_with_a_gap": 10.0}, "partly_crystallised": false, "strongest_bragg_peak_of_the_cations": 0.209, "mean_atom_of_the_channel_faces": {"bonds_to_insulator_anions": 2.125, "bonds_to_insulator_cations": 0.0, "bonds_along_the_face": 0.0, "share_with_under_four_bonds": 0.0}, "largest_force_left_ev_angstrom": 0.082, "quench_ps": 13.8, "structure_from_learned_potential": {"lattice_angstrom": [[11.229, 0.0, 0.0], [0.0, 11.229, 0.0], [0.0, 0.0, 33.553]], "sites_fractional": [["Ge", 0.0058, 0.0219, 0.4339], ["Ge", 0.2094, 0.2508, 0.4212], ["Ge", 0.9757, 0.4837, 0.4097], ["Ge", 0.2712, 0.778, 0.4206], ["Ge", 0.5034, 0.9772, 0.4202], ["Ge", 0.7613, 0.2793, 0.4165], ["Ge", 0.5362, 0.5323, 0.4218], ["Ge", 0.742, 0.7428, 0.4064], ["Ge", 0.3759, 0.1337, 0.3851], ["Ge", 0.375, 0.6248, 0.3802], ["Ge", 0.8695, 0.1179, 0.3795], ["Ge", 0.8746, 0.624, 0.3682], ["Si", 0.1194, 0.3753, 0.3714], ["Si", 0.1212, 0.8882, 0.3813], ["Si", 0.628, 0.391, 0.375], ["Si", 0.6216, 0.8784, 0.3699], ["Si", 0.2512, 0.0047, 0.339], ["Si", 0.2516, 0.5011, 0.3362], ["Si", 0.7501, 0.0019, 0.3342], ["Si", 0.7482, 0.4989, 0.3316], ["Ge", 0.9939, 0.2437, 0.3346], ["Ge", 0.0104, 0.7592, 0.3355], ["Ge", 0.5003, 0.2537, 0.3383], ["Ge", 0.4953, 0.7465, 0.3341], ["Ge", 0.1264, 0.1236, 0.2928], ["Ge", 0.3736, 0.3764, 0.2928], ["Ge", 0.1264, 0.6236, 0.2928], ["Ge", 0.3736, 0.8764, 0.2928], ["Ge", 0.6264, 0.1236, 0.2928], ["Ge", 0.8736, 0.3764, 0.2928], ["Ge", 0.6264, 0.6236, 0.2928], ["Ge", 0.8736, 0.8764, 0.2928], ["Ge", 0.0014, 0.9986, 0.2501], ["Ge", 0.2486, 0.2514, 0.2501], ["Ge", 0.0014, 0.4986, 0.2501], ["Ge", 0.2486, 0.7514, 0.2501], ["Ge", 0.5014, 0.9986, 0.2501], ["Ge", 0.7486, 0.2514, 0.2501], ["Ge", 0.5014, 0.4986, 0.2501], ["Ge", 0.7486, 0.7514, 0.2501], ["Ge", 0.3736, 0.1236, 0.2082], ["Ge", 0.3736, 0.6236, 0.2082], ["Ge", 0.8736, 0.1236, 0.2082], ["Ge", 0.8736, 0.6236, 0.2082], ["Si", 0.1264, 0.3764, 0.2082], ["Si", 0.1264, 0.8764, 0.2082], ["Si", 0.6264, 0.3764, 0.2082], ["Si", 0.6264, 0.8764, 0.2082], ["Si", 0.2486, 0.9986, 0.1673], ["Si", 0.2486, 0.4986, 0.1673], ["Si", 0.7486, 0.9986, 0.1673], ["Si", 0.7486, 0.4986, 0.1673], ["Ge", 0.0014, 0.2514, 0.1673], ["Ge", 0.0014, 0.7514, 0.1673], ["Ge", 0.5014, 0.2514, 0.1673], ["Ge", 0.5014, 0.7514, 0.1673], ["Ge", 0.1264, 0.1236, 0.1255], ["Ge", 0.3736, 0.3764, 0.1255], ["Ge", 0.1264, 0.6236, 0.1255], ["Ge", 0.3736, 0.8764, 0.1255], ["Ge", 0.6264, 0.1236, 0.1255], ["Ge", 0.8736, 0.3764, 0.1255], ["Ge", 0.6264, 0.6236, 0.1255], ["Ge", 0.8736, 0.8764, 0.1255], ["Ge", 0.0032, 0.9993, 0.0794], ["Ge", 0.255, 0.2453, 0.0809], ["Ge", 0.0035, 0.4933, 0.0835], ["Ge", 0.2541, 0.749, 0.0843], ["Ge", 0.5001, 0.0017, 0.0843], ["Ge", 0.756, 0.2491, 0.0795], ["Ge", 0.5138, 0.4906, 0.0803], ["Ge", 0.7557, 0.7459, 0.0823], ["Ge", 0.3811, 0.1174, 0.0377], ["Ge", 0.3834, 0.6241, 0.0442], ["Ge", 0.8764, 0.1205, 0.0335], ["Ge", 0.8626, 0.5966, 0.0406], ["Si", 0.1317, 0.3728, 0.0413], ["Si", 0.1423, 0.8762, 0.0411], ["Si", 0.65, 0.3793, 0.0334], ["Si", 0.632, 0.8847, 0.0462], ["Si", 0.2844, 0.9687, 0.9963], ["Si", 0.2508, 0.5095, 0.0059], ["Si", 0.7262, 0.0037, 0.9974], ["Si", 0.7804, 0.4494, 0.9756], ["Ge", 0.0067, 0.2642, 0.9918], ["Ge", 0.0283, 0.7142, 0.0131], ["Ge", 0.5361, 0.2215, 0.9957], ["Ge", 0.4967, 0.7722, 0.0063], ["O", 0.4658, 0.0251, 0.6657], ["O", 0.2586, 0.9432, 0.6203], ["O", 0.2375, 0.7297, 0.4697], ["O", 0.032, 0.5664, 0.4522], ["Ga", 0.1835, 0.2469, 0.6004], ["Ga", 0.4904, 0.4859, 0.8432], ["In", 0.5398, 0.6686, 0.9114], ["O", 0.4938, 0.6474, 0.7159], ["Ga", 0.4036, 0.1801, 0.8266], ["In", 0.5441, 0.4514, 0.615], ["O", 0.2937, 0.2019, 0.5637], ["In", 0.5701, 0.7315, 0.7706], ["O", 0.8655, 0.3105, 0.8775], ["O", 0.4797, 0.2408, 0.9432], ["O", 0.6685, 0.5436, 0.6518], ["Ga", 0.3521, 0.7846, 0.5063], ["O", 0.4032, 0.3456, 0.8285], ["O", 0.7031, 0.0619, 0.6048], ["In", 0.7455, 0.6103, 0.835], ["O", 0.8096, 0.3301, 0.6085], ["O", 0.3857, 0.871, 0.9845], ["O", 0.2276, 0.3986, 0.6152], ["In", 0.979, 0.7392, 0.4778], ["Ga", 0.0602, 0.8751, 0.8849], ["O", 0.0485, 0.9173, 0.4774], ["In", 0.7346, 0.2379, 0.7401], ["O", 0.5848, 0.1577, 0.5314], ["Ga", 0.9202, 0.3719, 0.568], ["O", 0.5654, 0.6042, 0.8137], ["O", 0.261, 0.3257, 0.8978], ["Ga", 0.2444, 0.2744, 0.5135], ["O", 0.0268, 0.2622, 0.5847], ["O", 0.8406, 0.0424, 0.8377], ["O", 0.3184, 0.5548, 0.8392], ["O", 0.5883, 0.9706, 0.8902], ["In", 0.3019, 0.6563, 0.6713], ["O", 0.206, 0.4345, 0.5313], ["O", 0.978, 0.384, 0.6671], ["O", 0.8378, 0.1652, 0.5418], ["O", 0.7833, 0.915, 0.9662], ["In", 0.676, 0.7925, 0.4949], ["O", 0.5548, 0.1637, 0.7413], ["In", 0.5245, 0.8121, 0.6857], ["O", 0.0709, 0.2368, 0.9421], ["In", 0.6718, 0.2296, 0.5821], ["O", 0.1626, 0.6617, 0.6255], ["O", 0.2949, 0.9446, 0.5195], ["O", 0.5924, 0.3939, 0.5582], ["O", 0.6598, 0.4577, 0.8578], ["O", 0.1004, 0.5334, 0.902], ["O", 0.1793, 0.7827, 0.9106], ["O", 0.3853, 0.2184, 0.4919], ["Ga", 0.5854, 0.0199, 0.7679], ["O", 0.5083, 0.7588, 0.51], ["O", 0.9214, 0.562, 0.8245], ["Ga", 0.6182, 0.5367, 0.7062], ["O", 0.1543, 0.6109, 0.9879], ["O", 0.0761, 0.981, 0.7795], ["In", 0.8586, 0.977, 0.5747], ["Ga", 0.7972, 0.1966, 0.8419], ["O", 0.6411, 0.6511, 0.4359], ["O", 0.7065, 0.7175, 0.8866], ["O", 0.8235, 0.2795, 0.7943], ["O", 0.3058, 0.7225, 0.5575], ["O", 0.2242, 0.033, 0.9594], ["O", 0.9223, 0.5258, 0.5876], ["In", 0.416, 0.0789, 0.538], ["Ga", 0.2503, 0.4083, 0.8478], ["O", 0.5304, 0.8883, 0.7413], ["O", 0.9574, 0.3725, 0.5136], ["Ga", 0.3586, 0.8347, 0.5938], ["O", 0.9375, 0.4987, 0.7422], ["O", 0.8228, 0.1693, 0.6899], ["O", 0.469, 0.4968, 0.901], ["O", 0.3295, 0.2745, 0.6969], ["Ga", 0.3096, 0.9671, 0.6725], ["Ga", 0.1075, 0.6557, 0.9346], ["O", 0.6829, 0.247, 0.4617], ["O", 0.904, 0.8512, 0.8946], ["O", 0.1302, 0.021, 0.8699], ["In", 0.8105, 0.7518, 0.9406], ["O", 0.8284, 0.6852, 0.5129], ["In", 0.8883, 0.6806, 0.7282], ["Ga", 0.095, 0.9913, 0.6228], ["Ga", 0.0185, 0.7382, 0.6365], ["In", 0.9724, 0.3981, 0.794], ["O", 0.8769, 0.38, 0.4322], ["O", 0.9265, 0.6445, 0.6693], ["O", 0.3229, 0.8951, 0.8248], ["O", 0.0539, 0.9729, 0.5675], ["O", 0.5442, 0.2687, 0.6295], ["O", 0.9201, 0.7815, 0.5939], ["O", 0.7465, 0.0454, 0.7567], ["Ga", 0.1365, 0.9899, 0.5206], ["O", 0.2906, 0.8188, 0.7011], ["O", 0.1006, 0.7863, 0.8382], ["O", 0.8453, 0.788, 0.8099], ["In", 0.0272, 0.3705, 0.9001], ["Ga", 0.915, 0.661, 0.5575], ["In", 0.1143, 0.8746, 0.7258], ["O", 0.4767, 0.9471, 0.5803], ["O", 0.4133, 0.5044, 0.6543], ["In", 0.5068, 0.2227, 0.6866], ["In", 0.2735, 0.7304, 0.8557], ["O", 0.0674, 0.8717, 0.663], ["O", 0.3911, 0.8738, 0.4359], ["O", 0.9154, 0.3889, 0.9746], ["Ga", 0.2884, 0.4023, 0.6657], ["O", 0.1366, 0.1117, 0.429], ["O", 0.6318, 0.0999, 0.9772], ["In", 0.9447, 0.2157, 0.6431], ["O", 0.7862, 0.5724, 0.9517], ["Ga", 0.3891, 0.3786, 0.9283], ["O", 0.5854, 0.7183, 0.9669], ["Ga", 0.5737, 0.9846, 0.6231], ["In", 0.1999, 0.5688, 0.5741], ["In", 0.813, 0.985, 0.6825], ["O", 0.6544, 0.2128, 0.8745], ["O", 0.12, 0.1532, 0.5113], ["O", 0.0527, 0.7176, 0.7573], ["O", 0.0905, 0.3196, 0.7481], ["O", 0.3883, 0.1183, 0.8794], ["In", 0.2175, 0.1929, 0.7401], ["O", 0.8232, 0.8113, 0.4457], ["In", 0.8891, 0.9585, 0.7823], ["Ga", 0.0829, 0.4754, 0.4963], ["O", 0.6705, 0.8881, 0.6578], ["Ga", 0.9651, 0.2045, 0.5087], ["O", 0.9026, 0.8773, 0.7239], ["O", 0.6107, 0.8615, 0.8161], ["O", 0.2167, 0.0333, 0.7119], ["Ga", 0.0578, 0.4413, 0.7106], ["O", 0.1336, 0.1467, 0.6412], ["O", 0.6962, 0.3619, 0.9485], ["O", 0.1769, 0.3411, 0.4642], ["Ga", 0.5428, 0.1229, 0.9031], ["O", 0.2026, 0.5086, 0.6973], ["O", 0.7647, 0.929, 0.5248], ["O", 0.6292, 0.375, 0.7134], ["O", 0.5987, 0.9774, 0.4621], ["O", 0.4938, 0.4679, 0.4661], ["Ga", 0.9924, 0.7058, 0.8087], ["O", 0.2632, 0.1442, 0.7998], ["O", 0.0977, 0.3587, 0.8393], ["O", 0.9883, 0.7391, 0.9618], ["Ga", 0.4806, 0.9186, 0.8474], ["In", 0.2192, 0.1382, 0.9102], ["O", 0.0593, 0.6269, 0.5286], ["O", 0.4385, 0.7762, 0.8775], ["In", 0.8446, 0.4937, 0.6444], ["O", 0.4303, 0.7559, 0.6359], ["O", 0.3295, 0.4406, 0.9736], ["Ga", 0.7125, 0.3563, 0.8955], ["In", 0.54, 0.3244, 0.5002], ["O", 0.9237, 0.0286, 0.6315], ["O", 0.7132, 0.6383, 0.7401], ["In", 0.7247, 0.0851, 0.4937], ["Ga", 0.1951, 0.9979, 0.8175], ["O", 0.5143, 0.0673, 0.8154], ["In", 0.7464, 0.8951, 0.861], ["O", 0.9069, 0.1124, 0.4662]]}, "structure_after_r2scan": {"lattice_angstrom": [[11.229, 0.0, 0.0], [0.0, 11.229, 0.0], [0.0, 0.0, 33.553]], "sites_fractional": [["Ge", 0.9966, 0.0181, 0.432], ["Ge", 0.2002, 0.247, 0.4213], ["Ge", 0.9689, 0.4811, 0.4097], ["Ge", 0.2659, 0.7752, 0.4202], ["Ge", 0.4947, 0.9745, 0.4194], ["Ge", 0.7547, 0.2783, 0.4163], ["Ge", 0.5295, 0.5312, 0.421], ["Ge", 0.734, 0.7418, 0.4064], ["Ge", 0.3712, 0.1349, 0.3859], ["Ge", 0.3698, 0.6233, 0.3802], ["Ge", 0.8626, 0.1178, 0.3798], ["Ge", 0.8694, 0.624, 0.369], ["Si", 0.1154, 0.3751, 0.3721], ["Si", 0.1176, 0.885, 0.3818], ["Si", 0.6251, 0.3917, 0.3751], ["Si", 0.6164, 0.8781, 0.37], ["Si", 0.249, 0.0037, 0.3393], ["Si", 0.2491, 0.4988, 0.3357], ["Si", 0.7475, 0.9997, 0.3339], ["Si", 0.7467, 0.4977, 0.3313], ["Ge", 0.9911, 0.2424, 0.3347], ["Ge", 0.0079, 0.7575, 0.3354], ["Ge", 0.4983, 0.2527, 0.3381], ["Ge", 0.4931, 0.744, 0.3339], ["Ge", 0.1264, 0.1236, 0.2928], ["Ge", 0.3736, 0.3764, 0.2928], ["Ge", 0.1264, 0.6236, 0.2928], ["Ge", 0.3736, 0.8764, 0.2928], ["Ge", 0.6264, 0.1236, 0.2928], ["Ge", 0.8736, 0.3764, 0.2928], ["Ge", 0.6264, 0.6236, 0.2928], ["Ge", 0.8736, 0.8764, 0.2928], ["Ge", 0.0014, 0.9986, 0.2501], ["Ge", 0.2486, 0.2514, 0.2501], ["Ge", 0.0014, 0.4986, 0.2501], ["Ge", 0.2486, 0.7514, 0.2501], ["Ge", 0.5014, 0.9986, 0.2501], ["Ge", 0.7486, 0.2514, 0.2501], ["Ge", 0.5014, 0.4986, 0.2501], ["Ge", 0.7486, 0.7514, 0.2501], ["Ge", 0.3736, 0.1236, 0.2082], ["Ge", 0.3736, 0.6236, 0.2082], ["Ge", 0.8736, 0.1236, 0.2082], ["Ge", 0.8736, 0.6236, 0.2082], ["Si", 0.1264, 0.3764, 0.2082], ["Si", 0.1264, 0.8764, 0.2082], ["Si", 0.6264, 0.3764, 0.2082], ["Si", 0.6264, 0.8764, 0.2082], ["Si", 0.2486, 0.9986, 0.1673], ["Si", 0.2486, 0.4986, 0.1673], ["Si", 0.7486, 0.9986, 0.1673], ["Si", 0.7486, 0.4986, 0.1673], ["Ge", 0.0014, 0.2514, 0.1673], ["Ge", 0.0014, 0.7514, 0.1673], ["Ge", 0.5014, 0.2514, 0.1673], ["Ge", 0.5014, 0.7514, 0.1673], ["Ge", 0.1264, 0.1236, 0.1255], ["Ge", 0.3736, 0.3764, 0.1255], ["Ge", 0.1264, 0.6236, 0.1255], ["Ge", 0.3736, 0.8764, 0.1255], ["Ge", 0.6264, 0.1236, 0.1255], ["Ge", 0.8736, 0.3764, 0.1255], ["Ge", 0.6264, 0.6236, 0.1255], ["Ge", 0.8736, 0.8764, 0.1255], ["Ge", 0.0023, 0.9991, 0.0799], ["Ge", 0.2521, 0.2468, 0.0813], ["Ge", 0.9994, 0.496, 0.0834], ["Ge", 0.2523, 0.7496, 0.0845], ["Ge", 0.4982, 0.003, 0.0845], ["Ge", 0.7544, 0.2488, 0.0795], ["Ge", 0.511, 0.4926, 0.0806], ["Ge", 0.7549, 0.7462, 0.083], ["Ge", 0.3741, 0.1164, 0.0379], ["Ge", 0.3793, 0.6239, 0.0435], ["Ge", 0.8724, 0.1174, 0.0334], ["Ge", 0.8545, 0.5955, 0.0396], ["Si", 0.1257, 0.3729, 0.0417], ["Si", 0.1373, 0.8742, 0.0408], ["Si", 0.6431, 0.3777, 0.0336], ["Si", 0.6288, 0.8826, 0.0469], ["Si", 0.2785, 0.9668, 0.9974], ["Si", 0.2418, 0.5101, 0.0065], ["Si", 0.7196, 0.0018, 0.9981], ["Si", 0.7674, 0.4449, 0.9763], ["Ge", 0.9971, 0.2644, 0.9931], ["Ge", 0.018, 0.715, 0.014], ["Ge", 0.5289, 0.219, 0.9964], ["Ge", 0.4929, 0.7742, 0.0066], ["O", 0.4419, 0.0235, 0.6665], ["O", 0.2377, 0.9367, 0.6203], ["O", 0.2297, 0.7255, 0.4691], ["O", 0.0203, 0.5628, 0.4535], ["Ga", 0.1669, 0.2405, 0.6007], ["Ga", 0.4716, 0.4798, 0.8436], ["In", 0.5234, 0.6633, 0.9123], ["O", 0.4707, 0.6443, 0.7164], ["Ga", 0.3841, 0.1748, 0.8274], ["In", 0.5197, 0.4485, 0.6144], ["O", 0.2793, 0.1973, 0.5645], ["In", 0.5502, 0.7259, 0.7712], ["O", 0.8472, 0.3042, 0.8776], ["O", 0.4663, 0.235, 0.9439], ["O", 0.6461, 0.5368, 0.6515], ["Ga", 0.3393, 0.7807, 0.5064], ["O", 0.3838, 0.3399, 0.8291], ["O", 0.6831, 0.0593, 0.6064], ["In", 0.7266, 0.6033, 0.836], ["O", 0.7909, 0.3213, 0.6096], ["O", 0.382, 0.8718, 0.9846], ["O", 0.2087, 0.3928, 0.6159], ["In", 0.9654, 0.7351, 0.4779], ["Ga", 0.0415, 0.8683, 0.8859], ["O", 0.0366, 0.9118, 0.4772], ["In", 0.7139, 0.2353, 0.7405], ["O", 0.5708, 0.154, 0.5309], ["Ga", 0.8998, 0.3632, 0.5681], ["O", 0.5472, 0.5951, 0.813], ["O", 0.2462, 0.3208, 0.8992], ["Ga", 0.2298, 0.2699, 0.514], ["O", 0.0096, 0.2599, 0.5869], ["O", 0.8178, 0.0365, 0.8376], ["O", 0.2997, 0.5494, 0.8404], ["O", 0.5684, 0.9659, 0.8904], ["In", 0.2803, 0.6529, 0.6712], ["O", 0.1917, 0.4296, 0.5321], ["O", 0.9569, 0.3792, 0.6684], ["O", 0.823, 0.1632, 0.5423], ["O", 0.7729, 0.9153, 0.9652], ["In", 0.6619, 0.7887, 0.4936], ["O", 0.5343, 0.161, 0.7415], ["In", 0.4942, 0.813, 0.6871], ["O", 0.0556, 0.2303, 0.943], ["In", 0.6509, 0.226, 0.5827], ["O", 0.1418, 0.6547, 0.6257], ["O", 0.2792, 0.9394, 0.5211], ["O", 0.5723, 0.3898, 0.5585], ["O", 0.6421, 0.45, 0.8579], ["O", 0.0814, 0.5281, 0.9029], ["O", 0.1615, 0.7765, 0.9109], ["O", 0.3713, 0.2148, 0.4924], ["Ga", 0.5635, 0.0171, 0.7678], ["O", 0.4954, 0.7581, 0.5123], ["O", 0.9034, 0.5572, 0.8255], ["Ga", 0.5948, 0.5347, 0.7055], ["O", 0.1446, 0.6111, 0.9884], ["O", 0.0553, 0.9757, 0.7803], ["In", 0.8396, 0.9743, 0.5749], ["Ga", 0.7766, 0.1911, 0.8426], ["O", 0.6308, 0.6529, 0.4364], ["O", 0.6889, 0.7106, 0.8868], ["O", 0.8035, 0.2734, 0.7948], ["O", 0.2899, 0.7175, 0.5577], ["O", 0.2175, 0.0294, 0.9601], ["O", 0.8931, 0.5182, 0.5869], ["In", 0.4014, 0.075, 0.5375], ["Ga", 0.2311, 0.4037, 0.8499], ["O", 0.506, 0.8841, 0.7432], ["O", 0.9438, 0.366, 0.5143], ["Ga", 0.3405, 0.8315, 0.5936], ["O", 0.9172, 0.4951, 0.744], ["O", 0.8057, 0.1657, 0.6911], ["O", 0.4535, 0.4915, 0.9013], ["O", 0.3074, 0.2712, 0.6981], ["Ga", 0.2846, 0.9682, 0.6723], ["Ga", 0.09, 0.6501, 0.9358], ["O", 0.6743, 0.2447, 0.4615], ["O", 0.8854, 0.8429, 0.8945], ["O", 0.1111, 0.0152, 0.871], ["In", 0.7918, 0.7463, 0.9426], ["O", 0.8136, 0.6821, 0.5128], ["In", 0.8677, 0.6765, 0.7289], ["Ga", 0.0741, 0.9838, 0.6223], ["Ga", 0.9977, 0.7309, 0.637], ["In", 0.9527, 0.3923, 0.7958], ["O", 0.8745, 0.3734, 0.4323], ["O", 0.9059, 0.6372, 0.6699], ["O", 0.303, 0.8895, 0.8258], ["O", 0.0343, 0.9668, 0.5673], ["O", 0.5232, 0.2668, 0.6301], ["O", 0.9004, 0.7747, 0.5946], ["O", 0.7245, 0.0394, 0.756], ["Ga", 0.1198, 0.9843, 0.5204], ["O", 0.2724, 0.817, 0.7009], ["O", 0.0818, 0.7813, 0.8385], ["O", 0.8262, 0.7816, 0.8089], ["In", 0.0057, 0.3659, 0.9024], ["Ga", 0.8968, 0.6551, 0.5577], ["In", 0.093, 0.8707, 0.7262], ["O", 0.4573, 0.9461, 0.5815], ["O", 0.3913, 0.5002, 0.6548], ["In", 0.4849, 0.2225, 0.6872], ["In", 0.2545, 0.7244, 0.8567], ["O", 0.0485, 0.8646, 0.6633], ["O", 0.3833, 0.8725, 0.4365], ["O", 0.904, 0.3848, 0.9732], ["Ga", 0.2658, 0.3986, 0.6666], ["O", 0.1282, 0.1087, 0.4306], ["O", 0.624, 0.0981, 0.9784], ["In", 0.9269, 0.2105, 0.6439], ["O", 0.7723, 0.5642, 0.9496], ["Ga", 0.3753, 0.3726, 0.9292], ["O", 0.5802, 0.721, 0.9659], ["Ga", 0.5532, 0.9819, 0.6243], ["In", 0.1843, 0.5654, 0.574], ["In", 0.7903, 0.9818, 0.6831], ["O", 0.6349, 0.2078, 0.875], ["O", 0.1052, 0.1487, 0.5134], ["O", 0.0331, 0.7136, 0.7575], ["O", 0.0696, 0.3156, 0.7493], ["O", 0.3695, 0.1135, 0.88], ["In", 0.1968, 0.1888, 0.7416], ["O", 0.813, 0.8098, 0.4465], ["In", 0.8674, 0.9537, 0.7825], ["Ga", 0.0689, 0.4692, 0.4968], ["O", 0.6448, 0.8862, 0.66], ["Ga", 0.9507, 0.1989, 0.5081], ["O", 0.8834, 0.8742, 0.7238], ["O", 0.5915, 0.8531, 0.8173], ["O", 0.1926, 0.0304, 0.7125], ["Ga", 0.036, 0.4375, 0.7119], ["O", 0.1161, 0.1382, 0.6413], ["O", 0.6831, 0.3549, 0.9493], ["O", 0.1637, 0.3357, 0.4649], ["Ga", 0.5238, 0.118, 0.9037], ["O", 0.1805, 0.5058, 0.698], ["O", 0.7461, 0.9257, 0.5256], ["O", 0.6063, 0.373, 0.7144], ["O", 0.5896, 0.9722, 0.4618], ["O", 0.4852, 0.4642, 0.4651], ["Ga", 0.9736, 0.7008, 0.8092], ["O", 0.2438, 0.1375, 0.8006], ["O", 0.0787, 0.3536, 0.841], ["O", 0.9727, 0.7358, 0.9625], ["Ga", 0.4612, 0.9116, 0.848], ["In", 0.2014, 0.1331, 0.9114], ["O", 0.0432, 0.6202, 0.5303], ["O", 0.4203, 0.7687, 0.8781], ["In", 0.8226, 0.487, 0.6445], ["O", 0.4099, 0.7511, 0.6359], ["O", 0.3191, 0.4426, 0.9733], ["Ga", 0.6948, 0.3509, 0.8964], ["In", 0.5277, 0.3201, 0.4989], ["O", 0.9038, 0.0228, 0.6321], ["O", 0.6912, 0.6367, 0.7387], ["In", 0.7124, 0.0813, 0.493], ["Ga", 0.1743, 0.9918, 0.8186], ["O", 0.4934, 0.0613, 0.8153], ["In", 0.7272, 0.8882, 0.8622], ["O", 0.8951, 0.1042, 0.4666]]}, "definitions": "The barrier for holes is the channel's valence edge less the insulator's, and that for electrons is the insulator's conduction edge less the channel's. By our own rule, the glass's valence edge passes over one filled level for every 20 anions, which in oxides usually puts it 0.2 to 0.7 eV under the highest, and with nitrogen can put it further. Its conduction edge passes over up to as many empty levels that are spread over fewer than ten atoms.", "notes_on_the_results": {"why_null": "Most of this design's stacks have no gap, so charge can cross their interfaces and pin the line-up. The mean barriers are left null, as are those of each stack with no gap."}, "run_times": ["r²SCAN and HSE06 on the channel's crystal in our DFT code (8 atoms): 227 s on 16 vCPUs (AMD EPYC).", "melt, quench and vibrations of the glass with PET-MAD, 6 runs (120 atoms): 2,327 to 3,367 s each on 4 vCPUs (AMD EPYC).", "r²SCAN relaxation of the glass in our DFT code, 6 runs (120 atoms): 232 to 1,152 s each on 16 vCPUs (Intel Xeon).", "levels of the glass in our DFT code, once with HSE06 and twice with dielectric-dependent PBE0, 6 runs (120 atoms): 432 to 742 s each on 16 vCPUs (AMD EPYC, Intel Xeon).", "melt and quench of the insulator on the channel with PET-MAD, 10 runs (249 atoms): 565 to 1,381 s each on 16 vCPUs (AMD EPYC, Intel Xeon).", "r²SCAN relaxation of the stack in our DFT code, 10 runs (249 atoms): 275 to 1,226 s each on 16 vCPUs (AMD EPYC, Intel Xeon)."]}